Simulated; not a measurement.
{"formula": "Sr3CuZn2", "space_group": "Pnma", "property": "relaxed structure and formation energy", "method": {"name": "r²SCAN", "program": "dft", "known_error": "On alloys and other crystals with few anions or none in our tests, it missed measured formation enthalpies by 0.05 eV per atom and volumes by 1.5% on average. Its competing phases and elements may have used any of our builds. Put on one zero, their energies agreed within 0.13 meV per atom in nine of ten, but about one magnetic run in fifty ended in another state."}, "notes": ["A learned potential took the relaxation's first steps, and DFT finished it. No distortion of lower symmetry was looked for, except any that an order of spins or orbitals brings, so the crystal may be unstable against one.", "The hull is built from a list of measured and predicted phases of these elements, in the same method. Most of those were relaxed by a learned potential and then loosely by DFT, which in a few left the potential's cell as it was.", "In our tests the cohesive energies of 22 transition metals missed by 0.4 eV per atom on average, and a compound carries its elements' errors in proportion.", "The states at the Fermi level are averaged over about 0.1 eV.", "A label such as Sr1 counts that element's sites, in the structure's order.", "The formation energy is relative to fcc Sr (ferromagnetic in r²SCAN, unlike the real metal; the moments lower that metal by about 8 meV per Sr atom), fcc Cu and hcp Zn.", "Our list of phases has no other structure of this formula, so none was compared."], "structure": {"cell": {"a": 12.637, "b": 4.422, "c": 13.244}, "sites": [["Sr", "4c", 0.0604, 0.25, 0.125], ["Sr", "4c", 0.2087, 0.25, 0.8005], ["Sr", "4c", 0.3847, 0.25, 0.0566], ["Cu", "4c", 0.1242, 0.25, 0.3684], ["Zn", "4c", 0.2916, 0.25, 0.4845], ["Zn", "4c", 0.4616, 0.25, 0.8178]], "relaxed_in": "r²SCAN", "before_relaxation": {"source": "a calculated one from the Alexandria database", "space_group": "Pnma", "cell": {"a": 12.707, "b": 4.523, "c": 13.036}, "sites": [["Sr", "4c", 0.0563, 0.25, 0.1262], ["Sr", "4c", 0.2124, 0.25, 0.8003], ["Sr", "4c", 0.3847, 0.25, 0.0576], ["Cu", "4c", 0.1239, 0.25, 0.3696], ["Zn", "4c", 0.2934, 0.25, 0.4892], ["Zn", "4c", 0.4663, 0.25, 0.817]]}}, "values": {"formation_energy_eV_per_atom": -0.139, "energy_above_hull_meV_per_atom": 20, "cohesive_energy_eV_per_atom": 2.18, "band_gap_eV": 0.0, "states_at_fermi_level_per_eV_per_atom": 0.57, "unenhanced_sommerfeld_coefficient_mJ_per_K2_per_mol_of_atoms": 1.35, "density_g_per_cm3": 4.1, "volume_Å3_per_atom": 30.83, "magnetic_order": "none", "dimensions_of_bonding": 3, "is_polar": false, "nearest_neighbours_Å": {"Cu–Zn": 2.55, "Sr–Cu": 3.19}, "neighbours": {"Sr1": "1 Cu at 3.32 Å, 5 Zn (2 at 3.39, 2 at 3.44 and 1 at 3.69 Å) and 9 Sr at 4.17 to 4.42 Å", "Sr2": "2 Cu at 3.19 Å, 4 Zn (1 at 3.20, 2 at 3.29 and 1 at 3.49 Å) and 5 Sr (1 at 4.06, 2 at 4.09 and 2 at 4.17 Å)", "Sr3": "3 Cu (1 at 3.19 and 2 at 3.33 Å), 5 Zn (2 at 3.28, 1 at 3.31 and 2 at 3.38 Å) and 6 Sr at 3.95 to 4.20 Å", "Cu": "3 Zn (2 at 2.55 and 1 at 2.61 Å) and 6 Sr (3 at 3.19, 1 at 3.32 and 2 at 3.33 Å)", "Zn1": "1 Cu at 2.61 Å and 7 Sr at 3.28 to 3.69 Å", "Zn2": "2 Cu at 2.55 Å (120° apart) and 7 Sr at 3.20 to 3.49 Å"}, "lowest_mixture_of_other_formulas": [{"formula": "SrZn", "space_group": "Pnma", "share_of_atoms": 0.667, "formation_energy_eV_per_atom": -0.201, "structure_is_from": "the Materials Project"}, {"formula": "SrCu", "space_group": "P6_3/mmc", "share_of_atoms": 0.333, "formation_energy_eV_per_atom": -0.076, "structure_is_from": "the Materials Project"}], "energy_above_that_mixture_meV_per_atom": 20}, "notes_on_the_results": {"notes": ["The relaxed crystal is itself among the listed phases, one from Alexandria.", "No lower state came from starting with parallel spins."]}, "run_times": {"relaxation_and_ground_state": ["The learned potential PET-MAD, first guess at the structure, which DFT may not use (24 atoms): 11 s on 4 vCPUs (Intel Xeon).", "r²SCAN single point (24 atoms, 12 k-points, spin-polarised): 2.6 min on 4 vCPUs (Intel Xeon).", "r²SCAN single point, 4 runs (24 atoms): from 10 s (60 k-points, light settings) to 93 s (60 k-points, spin-polarised, light settings) on 16 vCPUs, summing to 2.9 min.", "r²SCAN relaxation (24 atoms, 48 k-points, 5 steps): 21 s on 16 vCPUs (AMD EPYC).", "r²SCAN single point with band energies (24 atoms, 84 k-points, bands at 81 k-points): 35 s on 16 vCPUs (AMD EPYC).", "Together these used 72 vCPU-minutes."]}}